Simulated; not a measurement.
{"formula": "Rb2AgFeF6", "space_group": "Fm-3m", "property": "band gap", "method": {"name": "HSE06, without phonons or spin–orbit coupling", "program": "dft", "known_error": "In our tests on 44 magnetic insulators of 3d metals, HSE06 missed the measured gap, mostly an edge of absorption, by 0.7 eV on average, and was usually too wide."}, "notes": ["Whether the gap is direct is judged in the zone of the magnetic cell, which is twice as large as the crystal's primitive cell and folds its bands.", "Excitations within a partly filled d shell can absorb light far below this gap.", "The remaining notes are on the crystal's structure and ground state.", "r²SCAN+U can choose the wrong magnetic order, or give one to a crystal that really has none."], "values": {"band_gap_eV": 3.47, "gap_type": "direct", "least_direct_gap_eV": 3.47, "sizes_of_the_largest_moments_within_atomic_spheres_μB": {"Fe": 4.11}}, "structure": {"cell": {"a": 8.665}, "sites": [["Rb", "8c", 0.25, 0.25, 0.25], ["Ag", "4a", 0, 0, 0], ["Fe", "4b", 0.5, 0.5, 0.5], ["F", "24e", 0.2759, 0, 0]], "relaxed_in": "r²SCAN+U (U = 2.5 eV on Fe)", "starting_structure": "a calculated one from the Alexandria database"}, "ground_state": {"method": "r²SCAN+U", "program": "dft", "energy_above_hull_meV_per_atom": 0, "band_gap_eV": 2.11, "magnetic_order": "antiferromagnetic"}, "run_times": {"this_property": ["HSE06 single point with band energies (20 atoms, 32 k-points, bands at 4 k-points, spin-polarised): 39 s on 16 vCPUs (AMD EPYC)."]}}